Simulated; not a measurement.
{"material": "Ca₀.₅Pb₀.₅ZrO₃/PbHfO₃ on Ca₀.₅Pb₀.₅ZrO₃(001)", "family": "junctions of perovskite oxides", "design": {"substrate": "Ca0.5Pb0.5ZrO3", "face": "001", "first": "Ca0.5Pb0.5ZrO3", "second": "PbHfO3"}, "junction": "Ca₀.₅Pb₀.₅ZrO₃/PbHfO₃ on Ca₀.₅Pb₀.₅ZrO₃(001)", "structure": "perovskite", "substrate": "Ca₀.₅Pb₀.₅ZrO₃", "face": "(001)", "method": {"program": "dft", "version": "0.2.0 for most permittivities and relaxations of superlattices", "settings": "PAW at 520 eV. Each layer is relaxed in r²SCAN as a strained bulk crystal. Its band edges are those of a dielectric-dependent hybrid, which is PBE0 with its share of exact exchange set once to the inverse of the layer's electronic permittivity in r²SCAN. r²SCAN adds the shifts from a finer k-mesh and from spin–orbit coupling. The potentials at the atoms of an r²SCAN superlattice line up the two layers, whose middles are held while the interfaces relax, and the barriers are the mean of its two interfaces'."}, "check_against_measurements": {"summary": "The barrier for holes was compared with five measured junctions (Schafranek et al., 2011; Treske et al., 2015; Baniecki et al., 2017; Kim et al., 2019; Hoffmann et al., 2026), which are too few for a verdict. Two of the five are photoemission values that their authors think 0.3 and 0.4 eV too small, and two more junctions were left out since laboratories disagree. Its mean error was 0.58 eV in a value, more than the measured values' mean size of 0.34 eV, and 0.43 eV in a change between two junctions, which beats predicting no change (0.73 eV) only through one of the five. Two barriers calculated as 1.1 eV were measured as 0.16 and 0.30 eV, and one calculated as −0.54 eV as 0.15 eV. HSE06, which hadn't been chosen beforehand, did better on the same five, with 0.37 eV in a value and 0.16 eV in a change. The barrier for electrons did worse than predicting no change, with a mean error of 1.2 eV on six junctions, whose values were derived from valence offsets and gaps, or from tunnelling fits that their authors call underestimates (Kim et al., 2017 and 2019; Cho et al., 2021). Alloys and the gaps are unchecked.", "properties": {"barrier for holes": {"bar": "missed, with too few cases, an error in a change of 0.43 eV, against a bar of 0.35 and 0.73 for predicting no change, and an error in a value of 0.58 eV, against a bar of 0.17", "least_change_taken_as_resolved": "0.75 eV"}}, "failed": {"barrier for electrons": "an error in a change of 0.83 eV, against a bar of 0.13 and 0.27 for predicting no change"}}, "warnings": "An alloy is one small ordered cell, the interfaces are undoped, and the atoms don't vibrate. Whether a layer could be grown, or would relax its strain, separate or take another structure, is untested. Each bulk layer keeps a centre of inversion, so a ferroelectric is calculated unpolarised. The superlattice's free planes can polarise. In five junctions with a titanate, barring their moves in the plane changed the r²SCAN line-up by up to 0.05 eV. Relaxed in the DFT code's r²SCAN, eleven alloys' lattice constants lay from 0.1% below to 0.8% above the interpolated ones, so an alloy's strains can be out by that much. Two B cations in equal amounts are in rock-salt order, whose gap may be far from a random alloy's. The layers share an AO plane at one interface and a BO₂ plane at the other, and the barriers are the mean of the two. Those planes leave no charge even where the cations' valences differ, so any electron gas is left out.", "definitions": "The barrier for electrons is the second layer's conduction edge less the first's, and that for holes is the first's valence edge less the second's. Of the four methods, the last is the result, and the only one that the check against measurements speaks of. The substrate only sets the lattice in the plane. Strain is positive under tension, against a lattice that in an alloy is interpolated linearly between calculated ones.", "barriers_from_the_first_layer_into_the_second_eV": {"r²SCAN": {"electrons": -0.447, "holes": 0.316}, "HSE06": {"electrons": -0.631, "holes": 0.321}, "dielectric-dependent hybrid": {"electrons": -0.68, "holes": 0.198}, "that hybrid with spin–orbit coupling": {"electrons": -1.015, "holes": 0.213}}, "calculated_alignment": "staggered (type II)", "layers": [{"material": "Ca₀.₅Pb₀.₅ZrO₃", "is_an_ordered_model_of_an_alloy": true, "strains_along_the_cell_vectors_in_the_plane_percent": [0.0, 0.0], "principal_strains_in_the_plane_percent": [0.0, 0.0], "strain_along_the_growth_percent": 0.04, "mean_bonds_A": {"Zr–O": 2.104}, "mean_B_O_B_angles_degrees": {"in the plane": 151.2, "across the plane": 150.3}, "electronic_permittivity_r2scan": 5.03, "share_of_exact_exchange": 0.199, "orbitals_of_the_edges_r2scan": {"valence": {"O 2p": 0.746, "Pb 6s": 0.244, "Pb 6p": 0.006}, "conduction": {"O 2p": 0.012, "Zr 4d": 0.944, "Pb 6p": 0.035}}, "gap_eV": {"r²SCAN": 3.332, "HSE06": 4.079, "dielectric-dependent hybrid": 4.401, "that hybrid with spin–orbit coupling": 4.344}, "structure_before_relaxing_A": {"symbols": ["O", "O", "O", "O", "O", "O", "O", "O", "O", "O", "O", "O", "Zr", "Zr", "Zr", "Zr", "Ca", "Pb", "Ca", "Pb"], "cell": [[5.758, 0.0, 0.0], [0.0, 5.758, 0.0], [0.0, 0.0, 8.144]], "positions": [[1.29555, 1.58345, -0.203576], [4.17455, 1.29555, 0.203576], [1.58345, 4.46245, -0.203576], [4.46245, 4.17455, 0.203576], [0.287934, 0.0, 2.036], [2.591066, 2.879, 2.036], [1.29555, 1.58345, 4.275576], [4.17455, 1.29555, 3.868424], [1.58345, 4.46245, 4.275576], [4.46245, 4.17455, 3.868424], [-0.287934, 0.0, 6.108], [3.166934, 2.879, 6.108], [0.0, 0.0, 0.0], [2.879, 2.879, 0.0], [0.0, 0.0, 4.072], [2.879, 2.879, 4.072], [2.879, 0.0, 2.036], [0.0, 2.879, 2.036], [2.879, 0.0, 6.108], [0.0, 2.879, 6.108]]}, "structure_after_relaxing_A": {"symbols": ["O", "O", "O", "O", "O", "O", "O", "O", "O", "O", "O", "O", "Zr", "Zr", "Zr", "Zr", "Ca", "Pb", "Ca", "Pb"], "cell": [[5.758, 0.0, 0.0], [0.0, 5.758, 0.0], [0.0, 0.0, 8.146862]], "positions": [[1.225918, 1.652023, 7.784355], [4.039488, 1.165389, 0.418962], [1.718512, 4.592611, 7.727899], [4.532082, 4.105977, 0.362507], [0.569071, 0.016708, 2.036715], [2.431291, 3.127254, 2.036715], [1.225918, 1.652023, 4.435938], [4.039488, 1.165389, 3.654469], [1.718512, 4.592611, 4.492393], [4.532082, 4.105977, 3.710924], [5.188929, -0.016708, 6.110146], [3.326709, 2.630746, 6.110146], [-0.0, -0.0, -0.0], [2.879, 2.879, -0.0], [-0.0, -0.0, 4.073431], [2.879, 2.879, 4.073431], [2.927114, -0.226347, 2.036715], [-0.061565, 2.748565, 2.036715], [2.830886, 0.226347, 6.110146], [0.061565, 3.009435, 6.110146]]}}, {"material": "PbHfO₃", "is_an_ordered_model_of_an_alloy": false, "strains_along_the_cell_vectors_in_the_plane_percent": [-0.96, -0.96], "principal_strains_in_the_plane_percent": [-0.96, -0.96], "strain_along_the_growth_percent": 0.79, "mean_bonds_A": {"Hf–O": 2.083}, "mean_B_O_B_angles_degrees": {"in the plane": 157.8, "across the plane": 160.9}, "electronic_permittivity_r2scan": 5.78, "share_of_exact_exchange": 0.173, "orbitals_of_the_edges_r2scan": {"valence": {"O 2p": 0.76, "Pb 6s": 0.232}, "conduction": {"O 2s": 0.153, "O 2p": 0.086, "Hf 5s": 0.01, "Hf 6s": 0.007, "Hf 5d": 0.049, "Pb 6p": 0.693}}, "gap_eV": {"r²SCAN": 3.2, "HSE06": 3.769, "dielectric-dependent hybrid": 3.919, "that hybrid with spin–orbit coupling": 3.542}, "structure_before_relaxing_A": {"symbols": ["O", "O", "O", "O", "O", "O", "O", "O", "O", "O", "O", "O", "Hf", "Hf", "Hf", "Hf", "Pb", "Pb", "Pb", "Pb"], "cell": [[5.758, 0.0, 0.0], [0.0, 5.758, 0.0], [0.0, 0.0, 8.269885]], "positions": [[1.29555, 1.58345, -0.206753], [4.17455, 1.29555, 0.206753], [1.58345, 4.46245, -0.206753], [4.46245, 4.17455, 0.206753], [0.287892, 0.0, 2.067471], [2.591108, 2.879, 2.067471], [1.29555, 1.58345, 4.341696], [4.17455, 1.29555, 3.92819], [1.58345, 4.46245, 4.341696], [4.46245, 4.17455, 3.92819], [-0.287892, 0.0, 6.202414], [3.166892, 2.879, 6.202414], [0.0, 0.0, 0.0], [2.879, 2.879, 0.0], [0.0, 0.0, 4.134943], [2.879, 2.879, 4.134943], [2.879, 0.0, 2.067471], [0.0, 2.879, 2.067471], [2.879, 0.0, 6.202414], [0.0, 2.879, 6.202414]]}, "structure_after_relaxing_A": {"symbols": ["O", "O", "O", "O", "O", "O", "O", "O", "O", "O", "O", "O", "Hf", "Hf", "Hf", "Hf", "Pb", "Pb", "Pb", "Pb"], "cell": [[5.758, 0.0, 0.0], [0.0, 5.758, 0.0], [0.0, 0.0, 8.287061]], "positions": [[1.219904, 1.657732, 8.035634], [4.098904, 1.221268, 0.251427], [1.659096, 4.536732, 8.035634], [4.538096, 4.100268, 0.251427], [0.346022, 0.040918, 2.071765], [2.532978, 2.919918, 2.071765], [1.219904, 1.657732, 4.394958], [4.098904, 1.221268, 3.892104], [1.659096, 4.536732, 4.394958], [4.538096, 4.100268, 3.892104], [5.411978, -0.040918, 6.215296], [3.225022, 2.838082, 6.215296], [0.0, 0.0, 0.0], [2.879, 2.879, 0.0], [0.0, 0.0, 4.143531], [2.879, 2.879, 4.143531], [2.887568, -0.079155, 2.071765], [-0.008568, 2.799845, 2.071765], [2.870432, 0.079155, 6.215296], [0.008568, 2.958155, 6.215296]]}}], "superlattice": {"thicknesses_A": {"Ca₀.₅Pb₀.₅ZrO₃": 22.4, "PbHfO₃": 26.9}, "atoms_held": [1, 3, 6, 8, 11, 14, 17, 20, 23, 26, 29, 31, 34, 36, 39, 42, 45, 48, 51, 53, 56, 59, 63, 66, 70, 73, 76, 79, 82, 85, 89, 92, 95, 98, 102, 105, 108, 111, 115, 118], "structure_before_relaxing_A": {"symbols": ["O", "O", "O", "O", "O", "O", "O", "O", "O", "O", "O", "O", "O", "O", "O", "O", "O", "O", "O", "O", "O", "O", "O", "O", "O", "O", "O", "O", "O", "O", "O", "O", "O", "Zr", "Zr", "Zr", "Zr", "Zr", "Zr", "Zr", "Zr", "Zr", "Zr", "Zr", "Ca", "Ca", "Ca", "Pb", "Pb", "Pb", "Ca", "Ca", "Pb", "Pb", "Pb", "O", "O", "O", "O", "O", "O", "O", "O", "O", "O", "O", "O", "O", "O", "O", "O", "O", "O", "O", "O", "O", "O", "O", "O", "O", "O", "O", "O", "O", "O", "O", "O", "O", "O", "O", "O", "O", "O", "O", "Hf", "Hf", "Hf", "Hf", "Hf", "Hf", "Hf", "Hf", "Hf", "Hf", "Hf", "Hf", "Hf", "Pb", "Pb", "Pb", "Pb", "Pb", "Pb", "Pb", "Pb", "Pb", "Pb", "Pb", "Pb", "Pb"], "cell": [[5.758, 0.0, 0.0], [0.0, 5.758, 0.0], [0.0, 0.0, 49.336819]], "positions": [[1.225918, 1.652023, 48.974312], [1.225918, 1.652023, 7.784355], [1.225918, 1.652023, 15.931217], [4.039488, 1.165389, 8.565824], [4.039488, 1.165389, 16.712686], [1.718512, 4.592611, 48.917856], [1.718512, 4.592611, 7.727899], [1.718512, 4.592611, 15.874761], [4.532082, 4.105977, 8.509369], [4.532082, 4.105977, 16.656231], [0.569071, 0.016708, 2.036715], [0.569071, 0.016708, 10.183577], [0.569071, 0.016708, 18.330439], [2.431291, 3.127254, 2.036715], [2.431291, 3.127254, 10.183577], [2.431291, 3.127254, 18.330439], [1.225918, 1.652023, 4.435938], [1.225918, 1.652023, 12.5828], [1.225918, 1.652023, 20.729662], [4.039488, 1.165389, 3.654469], [4.039488, 1.165389, 11.801331], [4.039488, 1.165389, 19.948193], [1.718512, 4.592611, 4.492393], [1.718512, 4.592611, 12.639255], [1.718512, 4.592611, 20.786117], [4.532082, 4.105977, 3.710924], [4.532082, 4.105977, 11.857786], [4.532082, 4.105977, 20.004648], [5.188929, 5.741292, 6.110146], [5.188929, 5.741292, 14.257008], [3.326709, 2.630746, 6.110146], [3.326709, 2.630746, 14.257008], [3.326709, 2.630746, 22.40387], [0.0, 0.0, 0.0], [0.0, 0.0, 8.146862], [0.0, 0.0, 16.293724], [2.879, 2.879, 8.146862], [2.879, 2.879, 16.293724], [0.0, 0.0, 4.073431], [0.0, 0.0, 12.220293], [0.0, 0.0, 20.367155], [2.879, 2.879, 4.073431], [2.879, 2.879, 12.220293], [2.879, 2.879, 20.367155], [2.927114, 5.531653, 2.036715], [2.927114, 5.531653, 10.183577], [2.927114, 5.531653, 18.330439], [5.696435, 2.748565, 2.036715], [5.696435, 2.748565, 10.183577], [5.696435, 2.748565, 18.330439], [2.830886, 0.226347, 6.110146], [2.830886, 0.226347, 14.257008], [0.061565, 3.009435, 6.110146], [0.061565, 3.009435, 14.257008], [0.061565, 3.009435, 22.40387], [1.219904, 1.657732, 24.224209], [1.219904, 1.657732, 32.51127], [1.219904, 1.657732, 40.798331], [4.098904, 1.221268, 24.727063], [4.098904, 1.221268, 33.014124], [4.098904, 1.221268, 41.301185], [4.098904, 1.221268, 0.251427], [1.659096, 4.536732, 24.224209], [1.659096, 4.536732, 32.51127], [1.659096, 4.536732, 40.798331], [4.538096, 4.100268, 24.727063], [4.538096, 4.100268, 33.014124], [4.538096, 4.100268, 41.301185], [4.538096, 4.100268, 0.251427], [0.346022, 0.040918, 26.547401], [0.346022, 0.040918, 34.834462], [0.346022, 0.040918, 43.121523], [2.532978, 2.919918, 26.547401], [2.532978, 2.919918, 34.834462], [2.532978, 2.919918, 43.121523], [1.219904, 1.657732, 28.870594], [1.219904, 1.657732, 37.157655], [1.219904, 1.657732, 45.444716], [4.098904, 1.221268, 28.36774], [4.098904, 1.221268, 36.654801], [4.098904, 1.221268, 44.941862], [1.659096, 4.536732, 28.870594], [1.659096, 4.536732, 37.157655], [1.659096, 4.536732, 45.444716], [4.538096, 4.100268, 28.36774], [4.538096, 4.100268, 36.654801], [4.538096, 4.100268, 44.941862], [5.411978, 5.717082, 22.403871], [5.411978, 5.717082, 30.690932], [5.411978, 5.717082, 38.977993], [5.411978, 5.717082, 47.265054], [3.225022, 2.838082, 30.690932], [3.225022, 2.838082, 38.977993], [3.225022, 2.838082, 47.265054], [-0.0, 0.0, 24.475636], [-0.0, 0.0, 32.762697], [-0.0, 0.0, 41.049758], [2.879, 2.879, 24.475636], [2.879, 2.879, 32.762697], [2.879, 2.879, 41.049758], [2.879, 2.879, -0.0], [-0.0, 0.0, 28.619167], [-0.0, 0.0, 36.906228], [-0.0, 0.0, 45.193289], [2.879, 2.879, 28.619167], [2.879, 2.879, 36.906228], [2.879, 2.879, 45.193289], [2.887568, 5.678845, 26.547401], [2.887568, 5.678845, 34.834462], [2.887568, 5.678845, 43.121523], [5.749432, 2.799845, 26.547401], [5.749432, 2.799845, 34.834462], [5.749432, 2.799845, 43.121523], [2.870432, 0.079155, 22.403871], [2.870432, 0.079155, 30.690932], [2.870432, 0.079155, 38.977993], [2.870432, 0.079155, 47.265054], [0.008568, 2.958155, 30.690932], [0.008568, 2.958155, 38.977993], [0.008568, 2.958155, 47.265054]]}, "structure_after_relaxing_A": {"symbols": ["O", "O", "O", "O", "O", "O", "O", "O", "O", "O", "O", "O", "O", "O", "O", "O", "O", "O", "O", "O", "O", "O", "O", "O", "O", "O", "O", "O", "O", "O", "O", "O", "O", "Zr", "Zr", "Zr", "Zr", "Zr", "Zr", "Zr", "Zr", "Zr", "Zr", "Zr", "Ca", "Ca", "Ca", "Pb", "Pb", "Pb", "Ca", "Ca", "Pb", "Pb", "Pb", "O", "O", "O", "O", "O", "O", "O", "O", "O", "O", "O", "O", "O", "O", "O", "O", "O", "O", "O", "O", "O", "O", "O", "O", "O", "O", "O", "O", "O", "O", "O", "O", "O", "O", "O", "O", "O", "O", "O", "Hf", "Hf", "Hf", "Hf", "Hf", "Hf", "Hf", "Hf", "Hf", "Hf", "Hf", "Hf", "Hf", "Pb", "Pb", "Pb", "Pb", "Pb", "Pb", "Pb", "Pb", "Pb", "Pb", "Pb", "Pb", "Pb"], "cell": [[5.758, 0.0, 0.0], [0.0, 5.758, 0.0], [0.0, 0.0, 49.336819]], "positions": [[1.17584, 1.70439, 49.048492], [1.225918, 1.652023, 7.784355], [1.222288, 1.651914, 15.921769], [4.039488, 1.165389, 8.565824], [4.029853, 1.156407, 16.704793], [1.671917, 4.551635, 49.045778], [1.718512, 4.592611, 7.727899], [1.713303, 4.588409, 15.878473], [4.532082, 4.105977, 8.509369], [4.524141, 4.110678, 16.650169], [0.550528, 0.017949, 2.045224], [0.569071, 0.016708, 10.183577], [0.561024, 0.021541, 18.314539], [2.449102, 3.102536, 2.028268], [2.431291, 3.127254, 10.183577], [2.438897, 3.112091, 18.322409], [1.218147, 1.651016, 4.436709], [1.225918, 1.652023, 12.5828], [1.149374, 1.716841, 20.650561], [4.024125, 1.150639, 3.656147], [4.039488, 1.165389, 11.801331], [4.022103, 1.159891, 19.956769], [1.710322, 4.585498, 4.47864], [1.718512, 4.592611, 12.639255], [1.678659, 4.568157, 20.657317], [4.525957, 4.10389, 3.716202], [4.532082, 4.105977, 11.857786], [4.501553, 4.125777, 20.014088], [5.184531, 5.741105, 6.112967], [5.188929, 5.741292, 14.257008], [3.324988, 2.628084, 6.108482], [3.326709, 2.630746, 14.257008], [3.258878, 2.892902, 22.434531], [0.001109, 0.00633, 0.026535], [0.0, 0.0, 8.146862], [-0.007399, 0.004221, 16.281374], [2.879, 2.879, 8.146862], [2.882855, 2.87231, 16.288136], [-0.013683, 0.004141, 4.082208], [0.0, 0.0, 12.220293], [0.004153, 0.004312, 20.329275], [2.881168, 2.870879, 4.071386], [2.879, 2.879, 12.220293], [2.870616, 2.838118, 20.356782], [2.913728, 5.508189, 2.032081], [2.927114, 5.531653, 10.183577], [2.920299, 5.502221, 18.316614], [5.716135, 2.779893, 2.013211], [5.696435, 2.748565, 10.183577], [5.718027, 2.774491, 18.341539], [2.825374, 0.222956, 6.102555], [2.830886, 0.226347, 14.257008], [0.062697, 3.010189, 6.107888], [0.061565, 3.009435, 14.257008], [0.035973, 2.99511, 22.470127], [1.234966, 1.651284, 24.242624], [1.219904, 1.657732, 32.51127], [1.220408, 1.660167, 40.799686], [4.12256, 1.248252, 24.778153], [4.098904, 1.221268, 33.014124], [4.099937, 1.223919, 41.304091], [4.030133, 1.181865, 0.38921], [1.641279, 4.520197, 24.226367], [1.659096, 4.536732, 32.51127], [1.660727, 4.539412, 40.796645], [4.521846, 4.125002, 24.77764], [4.538096, 4.100268, 33.014124], [4.537099, 4.10359, 41.300445], [4.484253, 4.134424, 0.335626], [0.356375, 0.020936, 26.565708], [0.346022, 0.040918, 34.834462], [0.353567, 0.02451, 43.120073], [2.528164, 2.934124, 26.5666], [2.532978, 2.919918, 34.834462], [2.532873, 2.938359, 43.122524], [1.225416, 1.657264, 28.887569], [1.219904, 1.657732, 37.157655], [1.229075, 1.656945, 45.445961], [4.105067, 1.230299, 28.373182], [4.098904, 1.221268, 36.654801], [4.118383, 1.243853, 44.918597], [1.655625, 4.535465, 28.890256], [1.659096, 4.536732, 37.157655], [1.647602, 4.526445, 45.461327], [4.531965, 4.111082, 28.378417], [4.538096, 4.100268, 36.654801], [4.527796, 4.118085, 44.924543], [5.386368, 5.702246, 22.431778], [5.409679, 5.721244, 30.697703], [5.411978, 5.717082, 38.977993], [5.396104, 5.713001, 47.261621], [3.228634, 2.84009, 30.69833], [3.225022, 2.838082, 38.977993], [3.24803, 2.888067, 47.270084], [-0.001708, 0.016429, 24.497355], [0.0, 0.0, 32.762697], [0.001997, 0.004188, 41.051116], [2.888729, 2.873536, 24.502053], [2.879, 2.879, 32.762697], [2.878862, 2.879467, 41.05056], [2.869227, 2.84634, 0.001508], [0.004995, 0.006784, 28.628876], [0.0, 0.0, 36.906228], [-0.004149, 0.012403, 45.19368], [2.878317, 2.88147, 28.631064], [2.879, 2.879, 36.906228], [2.889286, 2.87231, 45.195125], [2.898754, 5.678234, 26.571569], [2.887568, 5.678845, 34.834462], [2.88916, 5.669297, 43.115004], [5.743592, 2.831808, 26.569615], [5.749432, 2.799845, 34.834462], [5.747238, 2.822045, 43.118369], [2.856761, -0.003732, 22.428281], [2.873195, 0.078765, 30.699615], [2.870432, 0.079155, 38.977993], [2.852959, -0.001653, 47.273345], [0.010973, 2.959856, 30.699673], [0.008568, 2.958155, 38.977993], [0.035934, 2.980838, 47.227292]]}}, "run_times": ["r²SCAN relaxation of a strained layer in the DFT code, 4 runs (20 atoms): 31 to 59 s each on 16 vCPUs (AMD EPYC, Intel Xeon).", "r²SCAN bands and permittivity of a strained layer in the DFT code, 2 runs (20 atoms): 121 to 168 s each on 16 vCPUs (Intel Xeon).", "r²SCAN, HSE06, dielectric-dependent hybrid and spin–orbit levels of a strained layer in the DFT code, 2 runs (20 atoms): 232 to 275 s each on 16 vCPUs (Intel Xeon).", "r²SCAN relaxation of the superlattice (120 atoms): 456 s on 16 vCPUs (Intel Xeon)."]}